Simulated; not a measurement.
{"formula": "LaY2Si4", "space_group": "Immm", "property": "orbital make-up of the electronic states", "method": {"name": "r²SCAN, with Löwdin's projections of the states", "program": "our DFT code", "known_error": "In our tests on 61 crystals, our DFT code and VASP agreed within 0.05 eV on a centre and 1 point on a share nine times in ten, but another choice of orbitals often changes a share by 10 to 60% of itself, and typically moves a centre by 0.1 eV, or by 0.3 for an early metal's d and 0.7 for a metal's p."}, "notes": ["Our DFT code projects the states on free atoms' orbitals, made orthogonal by Löwdin's method, and our own script averages over energy, so counts and shares are approximate.", "A shell's centre is the mean energy of the middle 80% of its filled states, over all its element's atoms, and its marks are the means around their 10% and 90% points. Its count includes its share of the bonds, so a formally empty shell has one too.", "Energies are from the Fermi level, and states are counted down to −12 eV, or −17 for La 5d, Y 4d and Si 3p. A shell may have gaps between its marks, so its centre is a mean and needn't be a level. Weight in a distant band can pull a mark far out, and the centre too.", "Densities of states are of both spins, and are converged to about 5%, except beside narrow peaks and in dips. Those at the Fermi level are averaged over about 0.1 eV, so beside a steep edge they take in its tail.", "The rest of the states lies in shells that aren't named, such as most elements' outer s, or in no orbital, as between the atoms. Most metals' empty p shells aren't projected on, so their neighbours' counts and shares take in part of that weight.", "The d shells of La and Y are wide enough to take in part of the neighbours' states, so their weight in the filled states and at the Fermi level can be too high.", "The f shell of La is empty in the free atom, so its count is mixed in from other states, and its weight in the filled states and at the Fermi level depends much on the projection."], "values": {"filled_shells": {"La 5d": {"electrons_per_atom": 2.3, "centre_eV": -2.62, "lower_mark_eV": -8.3, "upper_mark_eV": -0.5}, "La 4f": {"electrons_per_atom": 0.2, "centre_eV": -1.68, "lower_mark_eV": -5.7, "upper_mark_eV": -0.2}, "Y 4d": {"electrons_per_atom": 2.2, "centre_eV": -2.12, "lower_mark_eV": -6.9, "upper_mark_eV": -0.3}, "Si 3p": {"electrons_per_atom": 2.9, "centre_eV": -3.49, "lower_mark_eV": -7.6, "upper_mark_eV": -1.3}}, "states_at_the_fermi_level_per_eV_per_atom": 0.35, "mean_states_per_eV_per_atom_in_ranges_from_the_fermi_level": {"−1.5 to 0 eV": 0.43, "−0.3 to 0 eV": 0.39, "0 to 0.3 eV": 0.36, "0 to 1.5 eV": 0.52}, "shares_at_the_fermi_level_percent": {"Y 4d": 40, "Si 3p": 30, "La 5d": 17, "La 4f": 3, "the rest": 10}, "states_at_the_fermi_level_per_eV_per_atom_of_its_element": {"La 5d": 0.42, "La 4f": 0.086, "Y 4d": 0.5, "Si 3p": 0.18}}, "structure": {"cell": {"a": 3.911, "b": 4.393, "c": 17.606}, "sites": [["La", "2a", 0, 0, 0], ["Y", "4j", 0.5, 0, 0.1829], ["Si", "4i", 0, 0, 0.4322], ["Si", "4j", 0.5, 0, 0.3503]], "relaxed_in": "r²SCAN", "starting_structure": "a calculated one from the Alexandria database"}, "ground_state": {"method": "r²SCAN", "program": "our DFT code", "energy_above_hull_meV_per_atom": 0, "magnetic_order": "none"}, "notes_on_the_results": {"notes": ["Within 1.5 eV of the Fermi level the density of states, per eV and atom and averaged over about 0.1 eV, is highest (0.80) at +1.10 eV. Within 1.5 eV of the Fermi level it is lowest (0.27) at the lower end of that range."]}, "run_times": {"this_property": ["Our DFT code, r²SCAN single point with density of states (7 atoms, 9×9×9 k-mesh, 17×17×17 k-mesh for the density of states): 30 s on 16 vCPUs (AMD EPYC)."]}}